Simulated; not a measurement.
{"formula": "KZrF5·H2O", "space_group": "P2_1/c", "property": "refractive index and optical absorption", "method": {"name": "r²SCAN by independent particles, moved to HSE06's gap, without excitons, local fields, phonons or spin–orbit coupling", "program": "dft", "known_error": "In our tests on 54 crystals with direct gaps over 1.2 eV, it missed the refractive index measured below the gap by 3% on average, while Abbe numbers were about a quarter too high, and absorption near the edge was often only half the measured."}, "notes": ["The onsets share the error of HSE06's gap. In our tests on 19 crystals other than halides to which it gave over 6 eV, HSE06 missed the measured gap, mostly an edge of absorption, by 0.65 eV on average, and was usually too narrow.", "Coordinates of k are in the reciprocal axes of the conventional cell.", "The remaining notes are on the crystal's structure and ground state.", "The gap of a halide in r²SCAN is typically 25 to 35% too narrow, by our tests."], "values": {"refractive_index_at_long_wavelengths": 1.48, "electronic_permittivity": 2.2, "refractive_index_at_589_nm": 1.49, "refractive_index_at_589_nm_by_polarisation": {"at 43° from a": 1.48, "along b": 1.49, "at 34° from c": 1.51}, "birefringence_at_long_wavelengths": 0.029, "birefringence_at_589_nm": 0.03, "abbe_number": 84, "onset_of_direct_absorption_at_1_per_μm_eV": 8.3, "onset_above_band_gap_eV": 0.03, "onset_of_direct_absorption_at_10_per_μm_eV": 8.99, "direct_absorption_at_589_nm_per_μm": 0, "efficiency_of_an_ideal_solar_cell_0.5_μm_thick_by_direct_absorption_percent": 0.0}, "structure": {"cell": {"a": 7.614, "b": 12.061, "c": 11.029, "beta": 99.04}, "sites": [["K", "4e", 0.2031, 0.0389, 0.1453], ["K", "4e", 0.2953, 0.0237, 0.6199], ["Zr", "4e", 0.023, 0.2344, 0.3768], ["Zr", "4e", 0.4697, 0.243, 0.3906], ["O", "4e", 0.1278, 0.6558, 0.7765], ["O", "4e", 0.3806, 0.6419, 0.4617], ["H", "4e", 0.0828, 0.6504, 0.8553], ["H", "4e", 0.2566, 0.6602, 0.7941], ["H", "4e", 0.2516, 0.6444, 0.454], ["H", "4e", 0.4133, 0.6449, 0.3793], ["F", "4e", 0.011, 0.1366, 0.5242], ["F", "4e", 0.0372, 0.6302, 0.5266], ["F", "4e", 0.0633, 0.6164, 0.2461], ["F", "4e", 0.21, 0.2027, 0.7715], ["F", "4e", 0.249, 0.1232, 0.3829], ["F", "4e", 0.253, 0.7209, 0.1142], ["F", "4e", 0.2806, 0.2025, 0.9961], ["F", "4e", 0.4477, 0.6306, 0.9782], ["F", "4e", 0.4685, 0.6241, 0.7064], ["F", "4e", 0.4888, 0.1423, 0.2457]], "relaxed_in": "r²SCAN", "starting_structure": "a measured one from the Crystallography Open Database"}, "ground_state": {"method": "r²SCAN", "program": "dft", "energy_above_hull_meV_per_atom": 1, "magnetic_order": "none"}, "notes_on_the_results": {"notes": ["Every transition is moved up by 1.49 eV, which makes the least direct gap 8.29 eV, as in HSE06. That is also its band gap, to within 0.02 eV.", "The transition across r²SCAN's least direct gap, at a point near k = (0.1, 0, 0.37), is weak: its Kane energy 2|p|²/m is 0.04 eV, as a mean over polarisations. Several states lie at each end, and the Kane energy is summed over those at one end. The first transition at that point whose mean Kane energy is 1 eV or more lies 0.97 eV higher.", "Some polarisation reaches 1 per μm at 8.29 eV, and at 8.72 eV all of them do, a spread of 0.43 eV. The first polarisation lies along b and the last at 19° from c, 90° apart.", "Up to 15 eV, the mean ε₂, smoothed by 0.1 eV, has a peak of 2.7 at 12.1 eV."]}, "run_times": {"this_property": ["HSE06 single point with band energies (80 atoms, 6 k-points, bands at 8 k-points): 74 s on 32 vCPUs (AMD EPYC).", "r²SCAN single point with independent-particle optics (80 atoms, 20 k-points, 547 bands, k·p interpolation between the k-points): 3.1 min on 16 vCPUs (Intel Xeon).", "r²SCAN single point with independent-particle optics (80 atoms, 20 k-points, 1 k-point for the optics, 207 empty bands): 2.5 min on 16 vCPUs (Intel Xeon).", "Together these used 2.2 vCPU-hours."]}}